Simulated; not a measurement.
{"formula": "CaMnGa4", "space_group": "Pmma", "property": "altermagnetism and spin splitting", "method": {"name": "r²SCAN", "program": "dft", "known_error": "Its classing of a given order agreed with a second analysis for all 137 antiferromagnets in our tests, so it is as sure as the calculated order and structure."}, "notes": ["The remaining notes are on the crystal's structure and ground state.", "r²SCAN can give a metal moments that are too large, or that the real one lacks, and can choose the wrong order."], "values": {"is_altermagnet": false, "largest_spin_moment_within_a_sphere_μB": 2.81}, "structure": {"cell": {"a": 7.8, "b": 3.995, "c": 6.997}, "sites": [["Ca", "2e", 0.25, 0, 0.3738], ["Mn", "2e", 0.25, 0, 0.8016], ["Ga", "2a", 0, 0, 0], ["Ga", "2f", 0.25, 0.5, 0.0479], ["Ga", "4j", 0.063, 0.5, 0.6864]], "relaxed_in": "r²SCAN", "starting_structure": "a calculated one from the Alexandria database"}, "ground_state": {"method": "r²SCAN", "program": "dft", "energy_above_hull_meV_per_atom": 118, "magnetic_order": "antiferromagnetic"}, "notes_on_the_results": {"notes": ["In the calculated order, spins are parallel out to 4.00 Å, and opposed in all of the Mn–Mn pairs at 4.79 Å and in none at 5.75 Å. The real crystal's pattern can be another.", "It isn't an altermagnet, since a translation takes one spin's atoms to the other's, which makes the two spins' bands the same at every k-point. None of the orders that were searched is one."]}}